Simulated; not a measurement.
{"formula": "Rb2KRuO4", "space_group": "C2", "property": "Mössbauer parameters", "of": {"nucleus": "99Ru"}, "method": {"name": "r²SCAN", "program": "dft", "known_error": "In our tests its isomer shifts missed 11 measured ones by 0.06 mm/s on average, of a range of 1.9."}, "notes": ["The parameters are for atoms at rest. Velocities are for the γ ray of 89.4 keV. The coupling is eQVzz, for the excited level's tabulated quadrupole moment Q of +231 mb (Stone, IAEA, INDC(NDS)-0833, 2021).", "The hyperfine field rests on the calculated magnetic order, leaves out its orbital and dipolar parts, which can be as large, and isn't given as a value. In our tests on two oxides, with parallel spins, it was 0.9 and 2.9 times the measured one.", "The isomer shift is against Ru metal, from the density at the nucleus by a straight line that is fitted to the measured shifts of 11 sites. Four of those are complex ions, which we calculated in salts of our own choice. We haven't compared this nucleus's calculated couplings with measured ones.", "The gradients are those of the magnetic state, whose order, uneven filling of the orbitals or slight distortion can give a site a gradient or an asymmetry that the structure's symmetry forbids.", "The gradient at Ru depends on how its open d shell is filled, which spin–orbit coupling, left out here, can change. In our tests on four salts of Fe with nearly degenerate d orbitals, the splittings were mostly 1.6 to 3 times too large.", "Where the asymmetry is near 1, the signs and Vzz's axis say little.", "The remaining notes are on the crystal's structure and ground state.", "r²SCAN can choose the wrong magnetic order, or give one to a crystal that really has none."], "caution": "The crystal's structure or ground state is in some doubt; see the notes after the results.", "structure": {"cell": {"a": 8.476, "b": 7.31, "c": 6.652, "beta": 129.41}, "sites": [["Rb", "2a", 0, 0, 0], ["Rb", "2b", 0, 0.7882, 0.5], ["K", "2a", 0, 0.5006, 0], ["Ru", "2b", 0, 0.3059, 0.5], ["O", "4c", 0.173, 0.2078, 0.8273], ["O", "4c", 0.176, 0.4357, 0.4839]], "relaxed_in": "r²SCAN", "starting_structure": "a calculated one from the Alexandria database"}, "values": {"sites": {"Ru": {"isomer_shift_mm_per_s": 0.23, "quadrupole_coupling_mm_per_s": 0.15, "Vzz_1e21_V_per_m2": 1.99, "asymmetry": 0.94, "Vzz_axis": "at 34° to its shortest bond (to O)", "contact_hyperfine_field_T": null}}}, "ground_state": {"method": "r²SCAN", "program": "dft", "energy_above_hull_meV_per_atom": 45, "magnetic_order": "antiferromagnetic"}, "notes_on_the_results": {"notes": ["At Ru the calculation gives a contact hyperfine field of size 20.6 T.", "By Löwdin's projections, Ru's d orbitals hold 6.16 electrons, and dxy + dx²−y² − (dxz + dyz)/2 − dz² is +0.10, with z along the axis of Vzz. These counts move charge from anions to cations, so they compare only between sites with like neighbours, and to about 0.03 electron. A positive imbalance makes Vzz more positive, but uneven p orbitals, which aren't counted, often outweigh it.", "The remaining notes are on the crystal's structure and ground state.", "The crystal's relaxation began in space group I-4 with 8 atoms in the primitive cell, and didn't keep that symmetry.", "Without a U, the gap in r²SCAN of a compound with moments on an open d shell can be several times too narrow.", "The ground state leaves out spin–orbit coupling, which is strong on Ru, and can change or remove the moments, and with them the order and any gap."]}, "run_times": {"this_property": ["r²SCAN single point with electric field gradients (16 atoms, 147 k-points, spin-polarised): 28 s on 16 vCPUs (Intel Xeon).", "r²SCAN single point (16 atoms, 147 k-points, spin-polarised): 37 s on 16 vCPUs (Intel Xeon).", "Together these used 17 vCPU-minutes."]}}